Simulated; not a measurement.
{"formula": "HfZr3Bi4", "space_group": "Pmmn", "property": "relaxed structure and formation energy", "method": {"name": "r²SCAN+rVV10", "program": "our DFT code"}, "notes": ["The values with spin–orbit coupling rest on a further run, with no atom moved. All the others leave it out. In our tests on six compounds, our DFT code and VASP differed by 0.01 eV per atom on average in the coupling's effect on the formation energy.", "The hull is built from a list of measured and predicted phases of these elements, in the same method. Most of those were relaxed by a learned potential and then loosely by DFT, which in a few left the potential's cell as it was.", "In our tests the cohesive energies of 22 transition metals missed by 0.4 eV per atom on average, and a compound carries its elements' errors in proportion.", "Without spin–orbit coupling, which lowers free atoms of Tl, Pb, Bi and Po, the cohesive energy is too high.", "The states at the Fermi level are averaged over about 0.1 eV.", "A label such as Zr1 counts that element's sites, in the structure's order.", "Our list of phases has no other structure of this formula, so none was compared."], "values": {"formation_energy_eV_per_atom": -0.4, "energy_above_hull_meV_per_atom": 60, "cohesive_energy_eV_per_atom": 4.75, "band_gap_eV": 0.0, "states_at_fermi_level_per_eV_per_atom": 0.55, "unenhanced_sommerfeld_coefficient_mJ_per_K2_per_mol_of_atoms": 1.31, "density_g_per_cm3": 10.58, "volume_Å3_per_atom": 25.27, "magnetic_order": "none", "formation_energy_with_spin_orbit_eV_per_atom": -0.381, "band_gap_with_spin_orbit_eV": 0.0, "states_at_fermi_level_with_spin_orbit_per_eV_per_atom": 0.59, "dimensions_of_bonding": 3, "is_polar": false, "nearest_neighbours_Å": {"Hf–Bi": 3.0, "Zr–Bi": 3.0}, "neighbours": {"Hf": "6 Bi (2 at 3.00, 3 at 3.01 and 1 at 3.42 Å) and 4 Zr at 3.41 Å", "Zr1": "6 Bi at 3.00 to 3.40 Å, 2 Hf at 3.41 Å and 2 Zr at 3.42 Å", "Zr2": "6 Bi at 3.00 to 3.40 Å, 1 Hf at 3.41 Å and 3 Zr at 3.42 Å", "Bi1": "4 Zr (2 at 3.00 and 2 at 3.01 Å) and 2 Hf at 3.01 and 3.42 Å", "Bi2": "4 Zr (2 at 3.00, 1 at 3.04 and 1 at 3.40 Å) and 2 Hf at 3.01 Å", "Bi3": "1 Hf at 3.00 Å and 5 Zr at 3.00 to 3.40 Å"}, "shortest_distances_of_other_pairs_Å": {"Bi–Bi": 3.62}, "lowest_mixture_of_other_formulas": [{"formula": "HfZr2Bi3", "space_group": "Cmcm", "share_of_atoms": 0.75, "formation_energy_eV_per_atom": -0.444, "structure_is_from": "our own calculations"}, {"formula": "ZrBi", "space_group": "Cmcm", "share_of_atoms": 0.25, "formation_energy_eV_per_atom": -0.51, "structure_is_from": "the Materials Project"}], "energy_above_that_mixture_meV_per_atom": 60}, "structure": {"origin_choice": 2, "cell": {"a": 5.606, "b": 11.211, "c": 6.434}, "sites": [["Hf", "2a", 0.25, 0.25, 0.1479], ["Zr", "2b", 0.25, 0.75, 0.1534], ["Zr", "4e", 0.25, 0.5002, 0.8478], ["Bi", "2a", 0.25, 0.25, 0.6796], ["Bi", "2b", 0.25, 0.75, 0.6811], ["Bi", "4e", 0.25, 0.0013, 0.3196]], "relaxed_in": "r²SCAN+rVV10", "before_relaxation": {"source": "a calculated one from the Alexandria database", "space_group": "Pmmn", "origin_choice": 2, "cell": {"a": 5.573, "b": 11.155, "c": 6.644}, "sites": [["Hf", "2a", 0.25, 0.25, 0.1329], ["Zr", "2b", 0.25, 0.75, 0.1413], ["Zr", "4e", 0.25, 0.5002, 0.8607], ["Bi", "2a", 0.25, 0.25, 0.6722], ["Bi", "2b", 0.25, 0.75, 0.6756], ["Bi", "4e", 0.25, 0.0014, 0.3257]]}}, "notes_on_the_results": {"notes": ["DFT reaches this structure both by itself and after a learned potential has taken the relaxation's first steps. No distortion of lower symmetry was looked for, except any that an order of spins or orbitals brings, so the crystal may be unstable against one.", "The formation energy is relative to hcp Hf, ω-Zr (lower in r²SCAN+rVV10 than its usual form) and rhombohedral Bi.", "No lower state came from starting with parallel or opposed spins."], "on_the_method": {"known_error": "On compounds with a large volume per atom in our tests, it missed measured formation enthalpies by 0.06 eV per atom and volumes by 1.7% on average. Its competing phases and elements may have used any of our builds. Put on one zero, their energies agreed within 0.13 meV per atom in nine of ten, but about one magnetic run in fifty ended in another state."}}, "run_times": {"relaxation_and_ground_state": ["The learned potential PET-MAD, first guess at the structure, which DFT may not use (16 atoms): 12 s on 4 vCPUs (AMD EPYC).", "Our DFT code, r²SCAN+rVV10 single point, 3 runs (16 atoms): from 29 s (80 k-points, light settings) to 39 s (24 k-points, spin-polarised) on 4 vCPUs (Intel Xeon), summing to 1.8 min.", "Our DFT code, r²SCAN+rVV10 single point, 9 runs: from 7 s to 43 s (both of those: 16 atoms, 80 k-points, spin-polarised, light settings) on 16 vCPUs, summing to 2.3 min.", "Our DFT code, r²SCAN+rVV10 relaxation, 3 runs (16 atoms): from 9 s (36 k-points, 6 steps) to 43 s (108 k-points, 9 steps) on 16 vCPUs, summing to 62 s.", "Our DFT code, r²SCAN+rVV10 single point with band energies (16 atoms, 108 k-points, bands at 129 k-points): 41 s on 16 vCPUs (Intel Xeon).", "Our DFT code, r²SCAN+rVV10 single point with density of states (16 atoms, 75 k-points, 600-point k-mesh for the density of states): 17 s on 16 vCPUs (Intel Xeon).", "Our DFT code, r²SCAN+rVV10+SOC single point with density of states (16 atoms, 75 k-points, 600-point k-mesh for the density of states): 96 s on 16 vCPUs (Intel Xeon).", "Together these used 1.7 vCPU-hours."]}}